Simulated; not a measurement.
{"formula": "Mg3ZnTe4", "space_group": "P-43m", "property": "point defect", "of": {"defect": "Mg on Zn's site"}, "method": {"name": "DD-RSH-CAM supercell at one k-point, with the atoms held where r²SCAN+rVV10 left them after a search in PBEsol, and corrected for its size", "program": "VASP 6.6.1, with our DFT code for the band gap and the permittivities, and pydefect 0.10.1 for the correction", "known_error": "This sort of defect wasn't checked systematically, but donors' levels deeper than 0.1 eV were 0.4 eV from measured ones on average, and anion vacancies' 0.2 eV."}, "notes": ["Charges from +2 to −2 were calculated, in a supercell of 48 atoms whose images lie 11.0 Å apart. There, at one k-point, VASP relaxed 14 defect structures with PBEsol, and then, with r²SCAN+rVV10, the best at each charge that the defect held. A relaxation stops, often at its first step in the second functional, once it is predicted to gain under 4 meV more in the first or 8 meV in the second, and that gain is counted. One that runs out of steps may have up to 50 meV left. The size correction (after Kumagai and Oba) uses a static permittivity of 8.0.", "An electron that might trap itself beside it wasn't sought. Only the nearest neighbours are listed, so longer bonds may be left out.", "The remaining notes are on the crystal's structure and ground state.", "The gap in r²SCAN+rVV10 is typically 20 to 30% too narrow, by our tests.", "With spin–orbit coupling a gap in r²SCAN+rVV10 is usually too narrow, so it needn't be nearer the real one than the gap without."], "structure": {"cell": {"a": 6.351}, "sites": [["Mg", "3c", 0, 0.5, 0.5], ["Zn", "1a", 0, 0, 0], ["Te", "4e", 0.242, 0.242, 0.242]], "relaxed_in": "r²SCAN+rVV10", "starting_structure": "a calculated one from the Alexandria database"}, "values": {"host_band_gap_eV": 3.47, "stable_charges": [0], "transition_levels": []}, "ground_state": {"method": "r²SCAN+rVV10", "program": "our DFT code", "energy_above_hull_meV_per_atom": 15, "magnetic_order": "none"}, "notes_on_the_results": {"notes": ["VASP then ran DD-RSH-CAM on two of the defect's structures and on the perfect cell, with the atoms held. Those are the states that were stable in r²SCAN or might become so, and the hybrid hasn't tested any other charge. The valence-band top is the perfect cell's highest level, moved by r²SCAN's step from its k-point to the true top, and the gap of 3.5 eV is DD-RSH-CAM's by our DFT code. These values leave out spin–orbit coupling, which narrows the ground state's gap by 0.26 eV. DD-RSH-CAM's share of exact exchange falls from 100% at short range to 18% at long range, which is the inverse of the crystal's electronic permittivity, and is half way between at 0.4 Å.", "The defect is neutral at every Fermi level, with no level found in the gap. No positive state was found to be stable in the gap (though the crossing (+2/0) lies only 0.19 eV inside the valence band). No negative state was found to be stable in the gap.", "Counting from the valence-band top, the study from r²SCAN+rVV10's energies, in HSE06's gap of 2.8 eV, has no level in the gap.", "At a charge of 0, it has 4 Te at 2.80 Å, where Zn had 4 Te at 2.66 Å."]}, "run_times": {"this_property": ["Our DFT code, r²SCAN DFPT permittivity and Born charges with their ground state (8 atoms, 54 k-points, 96-point k-mesh for the field's response in a reduced basis): 2.1 min on 4 vCPUs (AMD EPYC).", "Our DFT code, RPA@r²SCAN dielectric matrix at one q-point with its ground state (8 atoms, 4 k-points, 1,069 empty bands, 150 eV screening cutoff): 32 s on 16 vCPUs (AMD EPYC).", "Our DFT code, DD-RSH-CAM single point (8 atoms, 32 k-points): 13 s on 16 vCPUs (AMD EPYC).", "Our DFT code, r²SCAN single point, 2 runs (8 atoms): 4 s (32 k-points) and 30 s (256 k-points) on 4 vCPUs (Intel Xeon).", "Our DFT code, r²SCAN single point with band energies, 3 runs (8 atoms): from 7 s (32 k-points, bands at 4 k-points) to 11 s (32 k-points, bands at 19 k-points) on 4 vCPUs (Intel Xeon), summing to 25 s.", "Our DFT code, HSE06 single point (8 atoms, 32 k-points): 23 s on 16 vCPUs (Intel Xeon).", "Our DFT code, r²SCAN DFPT Γ-point phonons, permittivity and Born charges with their ground state (8 atoms, 54 k-points, 96-point k-mesh for the field's response in a reduced basis): 14 min on 4 vCPUs (Intel Xeon).", "pydefect, finite-size charge corrections, 19 runs: 2 to 3 s each on 4 vCPUs (Intel Xeon), summing to 39 s.", "Its runs, timed or not, include those on the perfect crystal, and the semilocal search for the defect's structures."]}}